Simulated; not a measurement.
{"formula": "NaBa4B3N6", "space_group": "Im-3m", "property": "phonon spectrum", "method": {"name": "harmonic phonons by finite displacements in r²SCAN", "program": "The DFT code for the forces and phonopy 4.13 for the interpolation, with our own scripts for the force constants and sums", "known_error": "In our tests of r²SCAN on insulators without moments, the highest optical frequency at Γ, without any longitudinal shift, was typically 1.3% from the measured one (91 crystals) and the entropy at 298 K 1.2% (62), with nine in ten within about 6 and 4%, but one soft polar mode was 30% too low."}, "notes": ["The force constants are from frozen waves at 3 distinct wavevectors, on a superlattice that is at least 13 Å across.", "The LO–TO splitting is from Born charges and ε∞ found by perturbation theory with r²SCAN.", "The optical frequencies at Γ are without the shift of the longitudinal modes.", "The sums over the modes are given whether or not the crystal survives to each temperature, and leave out anharmonicity and thermal expansion.", "An instability between the calculated wavevectors could be missed, as could a weak one to a uniform strain.", "The Debye temperature is that of a Debye spectrum with the same mean frequency, and can lie far from the usual one, which rests on the sound waves.", "The dispersion's lines are in the reciprocal axes of the conventional cell, and run from Γ up to the wave that doubles the primitive cell. A point with * is interpolated, which is least sure for the lowest branches, and can make a real mode imaginary. At ζ = 0 the longitudinal modes have their shift for that direction.", "The remaining notes are on the crystal's structure and ground state.", "The gap in r²SCAN is typically 20 to 30% too narrow, by our tests."], "values": {"has_imaginary_modes": false, "highest_frequency_cm-1": 1706, "optical_frequencies_at_gamma_cm-1": [47, 47, 71, 95, 95, 95, 96, 96, 96, 149, 149, 149, 176, 176, 176, 190, 190, 190, 204, 204, 204, 229, 229, 229, 318, 318, 318, 600, 600, 600, 604, 604, 604, 1033, 1033, 1039, 1655, 1655, 1655], "highest_longitudinal_frequency_at_gamma_cm-1": 1687, "frequencies_at_zone_boundary_cm-1": {"H": [14, 14, 14, 69, 69, 69, 105, 105, 105, 138, 138, 160, 165, 165, 165, 171, 171, 171, 173, 173, 173, 196, 196, 196, 224, 224, 224, 304, 304, 304, 600, 600, 600, 608, 608, 608, 1034, 1034, 1037, 1687, 1687, 1687], "N": [43, 49, 71, 71, 78, 78, 85, 92, 94, 103, 110, 118, 139, 158, 170, 176, 185, 185, 198, 200, 204, 210, 211, 213, 218, 219, 271, 277, 299, 340, 600, 602, 602, 605, 605, 606, 1034, 1034, 1035, 1656, 1670, 1696]}, "dispersion_cm-1": {"(ζ, 0, 0)": {"ζ = 0": [0, 0, 0, 47, 47, 71, 95, 95, 95, 96, 96, 96, 149, 149, 171, 177, 177, 190, 190, 190, 190, 204, 204, 229, 229, 229, 318, 318, 318, 324, 600, 600, 604, 604, 604, 605, 1033, 1033, 1039, 1655, 1655, 1687], "ζ = 1/2*": [34, 34, 46, 63, 81, 81, 88, 99, 99, 100, 117, 118, 156, 156, 175, 175, 176, 191, 195, 196, 196, 205, 209, 209, 219, 219, 259, 309, 309, 309, 600, 600, 602, 606, 606, 607, 1033, 1036, 1037, 1671, 1671, 1684], "ζ = 1": [14, 14, 14, 69, 69, 69, 105, 105, 105, 138, 138, 160, 165, 165, 165, 171, 171, 171, 173, 173, 173, 196, 196, 196, 224, 224, 224, 304, 304, 304, 600, 600, 600, 608, 608, 608, 1034, 1034, 1037, 1687, 1687, 1687]}, "(ζ, ζ, 0)": {"ζ = 0": [0, 0, 0, 47, 47, 71, 95, 95, 95, 96, 96, 96, 149, 149, 171, 177, 177, 190, 190, 190, 190, 204, 204, 229, 229, 229, 318, 318, 318, 324, 600, 600, 604, 604, 604, 605, 1033, 1033, 1039, 1655, 1655, 1687], "ζ = 1/4*": [31, 38, 51, 59, 67, 78, 90, 91, 94, 99, 102, 105, 144, 153, 177, 178, 179, 193, 194, 197, 200, 203, 204, 215, 223, 225, 294, 297, 309, 334, 600, 601, 603, 604, 605, 605, 1033, 1034, 1037, 1656, 1663, 1691], "ζ = 1/2": [43, 49, 71, 71, 78, 78, 85, 92, 94, 103, 110, 118, 139, 158, 170, 176, 185, 185, 198, 200, 204, 210, 211, 213, 218, 219, 271, 277, 299, 340, 600, 602, 602, 605, 605, 606, 1034, 1034, 1035, 1656, 1670, 1696]}, "(ζ, ζ, ζ)": {"ζ = 0": [0, 0, 0, 47, 47, 71, 95, 95, 95, 96, 96, 96, 149, 149, 171, 177, 177, 190, 190, 190, 190, 204, 204, 229, 229, 229, 318, 318, 318, 324, 600, 600, 604, 604, 604, 605, 1033, 1033, 1039, 1655, 1655, 1687], "ζ = 1/2*": [69, 69, 69, 78, 78, 78, 78, 78, 96, 96, 96, 110, 139, 139, 180, 180, 180, 194, 194, 194, 207, 207, 207, 222, 222, 222, 245, 320, 320, 320, 602, 602, 602, 605, 605, 605, 1034, 1034, 1034, 1656, 1656, 1706], "ζ = 1": [14, 14, 14, 69, 69, 69, 105, 105, 105, 138, 138, 160, 165, 165, 165, 171, 171, 171, 173, 173, 173, 196, 196, 196, 224, 224, 224, 304, 304, 304, 600, 600, 600, 608, 608, 608, 1034, 1034, 1037, 1687, 1687, 1687]}}, "density_of_states": {"bin_width_cm-1": 100, "percent_of_modes": [21, 27, 18, 6, 0, 2, 12, 0, 0, 0, 7, 0, 0, 0, 0, 0, 7, 0]}, "mean_frequency_cm-1": 395, "mean_frequency_by_element_cm-1": {"Na": 174, "Ba": 90, "B": 752, "N": 457}, "debye_temperature_of_the_mean_frequency_K": 758, "widest_gap_cm-1": 616, "branch_groups": [{"branches": 30, "range_cm-1": [0, 340], "kinetic_energy_percent": {"N": 42, "Ba": 40}}, {"branches": 6, "range_cm-1": [600, 608], "kinetic_energy_percent": {"B": 73, "N": 27}}, {"branches": 3, "range_cm-1": [1033, 1039], "kinetic_energy_percent": {"N": 100}}, {"branches": 3, "range_cm-1": [1655, 1706], "kinetic_energy_percent": {"B": 72, "N": 28}}], "zero_point_energy_meV_per_atom": 73.4, "vibrational_free_energy_meV_per_atom": {"50 K": 73, "100 K": 70, "200 K": 55, "298 K": 31, "600 K": -76, "1000 K": -271}, "vibrational_entropy_J_per_K_mol_atoms": {"50 K": 3.3, "100 K": 9.3, "200 K": 19.2, "298 K": 26.3, "600 K": 40.7, "1000 K": 52.5}, "isochoric_heat_capacity_J_per_K_mol_atoms": {"50 K": 5.8, "100 K": 11.6, "200 K": 16.6, "298 K": 19.0, "600 K": 22.2, "1000 K": 23.7}, "isochoric_specific_heat_at_298_K_J_per_g_K": 0.385, "mean_on_site_force_constant_N_per_m": {"Na": 44, "Ba": 80, "B": 549, "N": 311}, "rms_displacement_along_one_axis_at_298_K_Å": {"Na": 0.124, "Ba": 0.111, "B": 0.097, "N": 0.116}, "rms_displacement_along_one_axis_at_0_K_Å": {"Na": 0.068, "Ba": 0.041, "B": 0.062, "N": 0.069}}, "structure": {"cell": {"a": 7.913}, "sites": [["Na", "2a", 0, 0, 0], ["Ba", "8c", 0.25, 0.25, 0.25], ["B", "6b", 0, 0.5, 0.5], ["N", "12e", 0.3297, 0, 0]], "relaxed_in": "r²SCAN", "starting_structure": "a measured one from the Crystallography Open Database"}, "ground_state": {"method": "r²SCAN", "program": "dft", "energy_above_hull_meV_per_atom": 0, "magnetic_order": "none"}, "notes_on_the_results": {"notes": ["The zone's boundary is listed only where a wave doubles the cell. The softest mode there has 91% of its kinetic energy on Ba. Ba moves furthest."]}, "run_times": {"this_property": ["r²SCAN single point, 7 runs (14 atoms, 4×4×4 k-mesh): 8 to 21 s each on 4 vCPUs (AMD EPYC), summing to 2.2 min.", "r²SCAN single point, 9 runs (28 atoms, 32 k-points): 11 to 15 s each on 16 vCPUs (AMD EPYC), summing to 1.9 min.", "r²SCAN DFPT permittivity and Born charges with their ground state (14 atoms, 4×4×4 k-mesh, further k-points of its own for the field's response): 9 s on 16 vCPUs (AMD EPYC).", "phonopy, phonon spectrum and thermal properties from given force constants (14 atoms): 2 s on 4 vCPUs (AMD EPYC).", "phonopy, phonon density of states from given force constants (14 atoms): 2 s on 4 vCPUs (AMD EPYC).", "phonopy, phonon dispersion from given force constants (14 atoms): 2 s on 4 vCPUs (AMD EPYC).", "Together these used 42 vCPU-minutes."]}}